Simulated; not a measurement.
{"material": "NbB₂ on 6H-SiC(000-1)", "family": "contacts to silicon carbide", "design": {"semiconductor": "6H-SiC", "face": "(000-1)", "contact": "NbB2"}, "name": "NbB₂ on 6H-SiC(000-1)", "semiconductor": "6H-SiC", "semiconductor_face": "(000-1)", "contact": "NbB2", "contact_structure": "AlB₂ type", "contact_space_group": "P6/mmm", "spin": "none, so any magnetic order is left out", "terminating_element": null, "segregated_element": null, "method": "Periodic cells of alternating semiconductor and contact, each with two interfaces and its own orientation of the contact, which takes the strain. The learned potential PET-MAD chose each cell's endings and arrangement. Our DFT code then relaxed all but the semiconductor's middle in r²SCAN (PAW, 480 eV). A barrier joins r²SCAN's Fermi level to the bulk's HSE06 band edges through the electrostatic potential in that middle, with spin–orbit coupling in the valence edge. It is the named face's, and the interface energy is the mean of that face's and the opposite one's. The interface energy is against the bulk semiconductor and the strained contact, whose strain energy is the learned potential's, at the chemical potentials given, which are in the middle of any range that is left free, and against the pure element for any added atoms. That with no reservoir has each cell at the potentials that favour it least, of those that the two crystals allow. A relaxation has settled once its forces are under 0.12 eV/Å and the next step promises under 0.03 eV, or once they are under 0.35 eV/Å and two steps have gained under 0.03 eV.", "check_against_measurements": {"summary": "This method failed its comparison with measurements on such contacts. Against 8 published barriers of cleanly laid or reacted contacts on bare 6H-SiC, it was 0.39 eV off (root mean square), and 0.18 eV too high on average. Seven more, on oxygen-covered 3C-SiC, were 0.71 eV too low. Over all 15, the difference between two contacts was 0.51 eV off, which is worse than the 0.41 eV of predicting none, and had the right sign in only 12 of 23 pairs that differ by 0.2 eV or more. Most compounds, and interface energies, are unchecked. The calculated gaps are 0.11 to 0.14 eV under the measured ones in Hara's thesis (Kyoto University). So these values are this method's, and aren't known to be a real contact's.", "properties": {}}, "notes": ["with one cell, the barrier is that of the arrangement found, and another search could give a different one", "on this polar face the barrier is rough, as the potential's slope in the semiconductor's middle is followed in a straight line to the face", "every interface is clean and at 0 K; the search lets the outer 3 to 4 Å of each crystal mix, which for a reactive metal can take up most or all of the contact, as that may be only 11 Å thick", "the search is short and can miss the lowest arrangement, and the barriers have no image lowering or band bending", "the k-mesh is shifted to leave out the zone's centre, so states at a band's very edge aren't sampled; a negative barrier means that the Fermi level lies in the band, and its size is rough", "VASP supplied the band edges' small steps from the k-mesh to the true extrema, and the spin–orbit shift", "the search could add or remove outer atoms, so the element that meets the contact needn't be the one that usually ends this face"], "electron_barrier_eV": 0.4, "hole_barrier_eV": 2.51, "hse06_band_gap_eV": 2.91, "interface_energy_J_per_m2": 1.35, "interface_energy_with_no_reservoir_J_per_m2": 2.8, "values_are": "means over the cells", "cells_without_a_result": 0, "barrier_standard_error_eV": 0.27, "barrier_standard_error_is": "from the 0.27 eV by which such a contact's cells usually scatter", "chemical_potentials_against_the_elements_eV": {"Si": -0.36, "C": -0.36, "Nb": -1.13, "B": -0.57}, "cells": [{"contact_face": "(0001)", "contact_strains_percent": [-0.8, -0.8], "area_angstrom2": 24.6, "formula": "C24B24Nb15Si27", "electron_barrier_eV": 0.4, "hole_barrier_eV": 2.51, "interface_energy_J_per_m2": 1.35, "rough_electron_barrier_at_the_opposite_face_eV": -0.02, "k_mesh": [6, 6, 1], "largest_force_eV_per_angstrom": 0.219, "relaxation_settled": true, "thickest_mixed_layer_angstrom": 0.0, "contact_atoms": 39, "contact_atoms_over_3.6_angstrom_from_the_semiconductors": 30, "structure_from_the_learned_potential": {"lattice_angstrom": [[4.615, 2.664, 0.0], [-4.615, 2.664, 0.0], [1.539, 0.884, 37.404]], "species": ["B", "B", "B", "B", "B", "B", "Nb", "Nb", "Nb", "Si", "Si", "Si", "C", "C", "C", "Si", "Si", "Si", "C", "C", "C", "Si", "Si", "Si", "C", "C", "C", "Si", "Si", "Si", "C", "C", "C", "Si", "Si", "Si", "C", "C", "C", "Si", "Si", "Si", "C", "C", "C", "Si", "Si", "Si", "C", "C", "C", "Si", "Si", "Si", "C", "C", "C", "Si", "Si", "Si", "Nb", "Nb", "Nb", "B", "B", "B", "B", "B", "B", "Nb", "Nb", "Nb", "B", "B", "B", "B", "B", "B", "Nb", "Nb", "Nb", "B", "B", "B", "B", "B", "B", "Nb", "Nb", "Nb"], "cartesian_positions_angstrom": [[3.078, 1.781, -13.977], [0.001, 1.781, -13.977], [-3.076, 1.781, -13.977], [-1.538, 2.669, -13.967], [0.0, 0.005, -13.967], [1.539, 2.669, -13.967], [1.539, 0.894, -12.391], [0.001, 3.558, -12.391], [-1.537, 0.894, -12.391], [-0.002, 1.78, -10.349], [3.074, 1.78, -10.349], [1.536, 4.444, -10.349], [1.536, 0.89, -9.762], [3.074, 3.555, -9.762], [-0.003, 3.555, -9.762], [3.077, 3.554, -7.856], [0.001, 3.555, -7.856], [-3.076, 3.554, -7.856], [0.001, 5.331, -7.26], [-1.537, 2.666, -7.261], [1.539, 2.666, -7.259], [-1.538, 2.666, -5.344], [0.0, 0.001, -5.344], [1.539, 2.665, -5.343], [1.539, 0.888, -4.731], [-1.538, 0.889, -4.731], [0.0, 3.553, -4.731], [1.538, 0.888, -2.831], [-1.538, 0.888, -2.831], [0.0, 3.553, -2.831], [0.0, 1.776, -2.204], [1.538, 4.441, -2.204], [-1.538, 4.441, -2.204], [0.0, 1.776, -0.317], [1.538, 4.441, -0.317], [-1.538, 4.441, -0.317], [-1.538, 2.664, 0.307], [0.0, 0.0, 0.307], [1.538, 2.664, 0.307], [-1.538, 2.664, 2.2], [0.0, 0.0, 2.2], [1.538, 2.664, 2.2], [0.0, 1.776, 2.831], [1.538, 4.441, 2.831], [-1.538, 4.441, 2.831], [0.0, 1.771, 4.713], [1.541, 4.44, 4.713], [-1.54, 4.44, 4.713], [1.539, 0.886, 5.357], [-1.538, 0.886, 5.357], [0.0, 3.55, 5.337], [-0.0, 3.549, 7.204], [3.077, 3.549, 7.239], [-3.077, 3.549, 7.239], [0.0, 5.323, 7.858], [1.536, 2.662, 7.858], [-1.536, 2.662, 7.859], [0.0, 5.146, 9.719], [1.379, 2.754, 9.718], [-1.376, 2.756, 9.718], [0.0, 1.748, 11.67], [-3.052, 1.791, 11.67], [3.052, 1.791, 11.671], [-0.0, 3.552, 13.258], [-1.539, 0.888, 13.279], [1.538, 0.888, 13.279], [1.535, 2.667, 13.279], [-1.535, 2.666, 13.28], [0.0, -0.004, 13.28], [-3.076, 1.777, 14.961], [3.078, 1.777, 14.961], [0.001, 1.777, 14.96], [0.001, 3.553, 16.656], [1.539, 0.888, 16.657], [-1.538, 0.888, 16.657], [1.539, 2.665, 16.656], [-1.538, 2.665, 16.656], [0.0, 0.0, 16.656], [-3.075, 1.778, 18.348], [3.078, 1.778, 18.349], [0.001, 1.778, 18.348], [0.001, 3.552, 20.052], [1.539, 0.888, 20.052], [-1.538, 0.888, 20.052], [1.539, 2.665, 20.052], [-1.538, 2.665, 20.052], [0.001, 0.0, 20.052], [-3.075, 1.778, 21.757], [3.078, 1.778, 21.757], [0.002, 1.778, 21.757]]}, "structure_relaxed_in_r2scan": {"lattice_angstrom": [[4.615, 2.664, 0.0], [-4.615, 2.664, 0.0], [1.538, 0.884, 37.297]], "species": ["B", "B", "B", "B", "B", "B", "Nb", "Nb", "Nb", "Si", "Si", "Si", "C", "C", "C", "Si", "Si", "Si", "C", "C", "C", "Si", "Si", "Si", "C", "C", "C", "Si", "Si", "Si", "C", "C", "C", "Si", "Si", "Si", "C", "C", "C", "Si", "Si", "Si", "C", "C", "C", "Si", "Si", "Si", "C", "C", "C", "Si", "Si", "Si", "C", "C", "C", "Si", "Si", "Si", "Nb", "Nb", "Nb", "B", "B", "B", "B", "B", "B", "Nb", "Nb", "Nb", "B", "B", "B", "B", "B", "B", "Nb", "Nb", "Nb", "B", "B", "B", "B", "B", "B", "Nb", "Nb", "Nb"], "cartesian_positions_angstrom": [[3.077, 1.776, -14.031], [0.0, 1.776, -14.031], [-3.076, 1.776, -14.031], [-1.538, 2.665, -14.033], [-0.0, 0.0, -14.033], [1.539, 2.665, -14.033], [1.538, 0.887, -12.461], [0.0, 3.551, -12.461], [-1.538, 0.887, -12.461], [0.0, 1.775, -10.385], [3.077, 1.775, -10.385], [1.539, 4.439, -10.386], [1.538, 0.888, -9.744], [3.077, 3.552, -9.744], [0.0, 3.552, -9.744], [3.083, 3.548, -7.866], [-0.007, 3.55, -7.866], [-3.076, 3.562, -7.866], [0.009, 5.326, -7.247], [-1.546, 2.659, -7.247], [1.537, 2.674, -7.245], [-1.538, 2.668, -5.351], [-0.004, -0.001, -5.351], [1.541, 2.662, -5.349], [1.535, 0.885, -4.72], [-1.539, 0.893, -4.72], [0.004, 3.552, -4.72], [1.538, 0.888, -2.831], [-1.538, 0.888, -2.831], [0.0, 3.553, -2.831], [0.0, 1.776, -2.204], [1.538, 4.441, -2.204], [-1.538, 4.441, -2.204], [0.0, 1.776, -0.317], [1.538, 4.441, -0.317], [-1.538, 4.441, -0.317], [-1.538, 2.664, 0.307], [0.0, 0.0, 0.307], [1.538, 2.664, 0.307], [-1.538, 2.664, 2.2], [0.0, 0.0, 2.2], [1.538, 2.664, 2.2], [0.0, 1.776, 2.831], [1.538, 4.441, 2.831], [-1.538, 4.441, 2.831], [-0.001, 1.776, 4.722], [1.539, 4.442, 4.722], [-1.539, 4.44, 4.721], [1.538, 0.889, 5.346], [-1.539, 0.887, 5.346], [0.001, 3.553, 5.342], [0.002, 3.549, 7.234], [3.078, 3.557, 7.237], [-3.081, 3.552, 7.237], [-0.003, 5.324, 7.85], [1.543, 2.664, 7.851], [-1.54, 2.67, 7.851], [-0.0, 5.323, 9.738], [1.535, 2.663, 9.737], [-1.535, 2.664, 9.737], [-0.0, 1.771, 11.616], [-3.075, 1.774, 11.615], [3.075, 1.774, 11.616], [-0.0, 3.548, 13.216], [-1.538, 0.884, 13.218], [1.538, 0.884, 13.218], [1.538, 2.662, 13.241], [-1.539, 2.661, 13.241], [-0.0, -0.003, 13.241], [-3.077, 1.771, 14.922], [3.077, 1.771, 14.922], [-0.0, 1.771, 14.922], [-0.0, 3.548, 16.578], [1.538, 0.884, 16.578], [-1.538, 0.884, 16.578], [1.538, 2.66, 16.568], [-1.538, 2.66, 16.568], [-0.0, -0.005, 16.568], [-3.077, 1.773, 18.24], [3.077, 1.773, 18.24], [-0.0, 1.773, 18.24], [-0.0, 3.547, 19.918], [1.538, 0.882, 19.918], [-1.538, 0.882, 19.918], [1.538, 2.66, 19.919], [-1.539, 2.66, 19.919], [-0.0, -0.004, 19.919], [-3.077, 1.772, 21.592], [3.077, 1.772, 21.592], [-0.0, 1.772, 21.592]]}}], "notes_on_the_results": {"notes": ["the search could add or remove atoms at the chemical potentials given, as if from a reservoir, and the interface energy includes what that gained; had the two crystals been their only source, with pure elements left over, the same cells would give 2.80 J/m², or less if those elements reacted in turn"]}, "run_times": ["structure search with the learned potential PET-MAD, 2 runs (90 to 209 atoms): 574 to 1,245 s each on 16 vCPUs (AMD EPYC).", "r²SCAN relaxation in our DFT code (90 atoms): 179 s on 16 vCPUs (AMD EPYC).", "r²SCAN single point in our DFT code (90 atoms): 183 s on 16 vCPUs (AMD EPYC)."]}